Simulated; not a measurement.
{"formula": "SrTiO3", "space_group": "Pm-3m", "property": "relaxed structure and ground state", "method": {"name": "LAK", "program": "VASP 6.6.1", "in_general": "The crystal is relaxed with density functional theory in VASP, a plane-wave PAW code, using LAK, a meta-GGA functional, with spin. DFT starts from a learned potential's guess (PET-MAD or PET-OMat) where that lies near the starting structure, and from the starting structure too where the guess goes far. A few collinear magnetic orders are tried wherever a moment survives, and the relaxation keeps the starting symmetry unless such an order lowers it. All this is at 0 K, for perfectly ordered crystals, without zero-point energy, spin–orbit coupling, a Hubbard U or long-range dispersion forces. VASP gives the energies, forces and stresses, and our own optimiser moves the atoms and the cell, with the stress corrected for the finite cutoff."}, "values": {"volume_Å3_per_atom": 12.19, "density_g_per_cm3": 5.0, "formation_energy_eV_per_atom": -3.454, "band_gap_eV": 2.35, "least_direct_gap_eV": 2.76, "magnetic_order": "none"}, "structure": {"cell": {"a": 3.935}, "sites": [["Sr", "1a", 0, 0, 0], ["Ti", "1b", 0.5, 0.5, 0.5], ["O", "3c", 0, 0.5, 0.5]], "relaxed_in": "LAK", "starting_structure": "a measured one from the Crystallography Open Database", "before_relaxation": {"space_group": "Pm-3m", "cell": {"a": 3.905}, "sites": [["Sr", "1a", 0, 0, 0], ["Ti", "1b", 0.5, 0.5, 0.5], ["O", "3c", 0, 0.5, 0.5]]}}, "measured": ["Measured at an unlisted temperature: a = 3.905 Å (Longo et al., Physical Chemistry Chemical Physics, 2010; COD 7212245). The relaxed volume is 2.3% larger."], "notes_on_the_results": {"notes": ["Relaxed SrTiO₃: space group Pm-3m, 5 atoms in the primitive cell, 12.19 Å³ per atom, 5.00 g/cm³", "Neighbours: Sr has 12 O at 2.78 Å [SrO₁₂ cuboctahedron]. Ti has 6 O at 1.97 Å [TiO₆ octahedron]. O has 2 Ti at 1.97 Å (180° apart) and 4 Sr at 2.78 Å. The shortest Sr–Ti distance is 3.41 Å, Sr–Sr 3.94 Å and Ti–Ti 3.94 Å.", "Formation energy: −3.454 eV per atom, from fcc Sr (space group Fm-3m), ω-Ti (space group P6/mmm, ferrimagnetic in LAK, unlike the real metal; LAK puts this form 16 meV per atom lower than hcp Ti) and O₂ molecules.", "Magnetism: no moments survive from a start with parallel spins.", "Band gap (LAK): 2.35 eV, indirect, from R to Γ. The least direct gap is 2.76 eV, at Γ."]}, "run_times": {"this_calculation": ["VASP, LAK single point, 2 runs (5 atoms): 43 s (5×5×5 k-mesh, spin-polarised, light settings) and 47 s (500 k-points) on 4 vCPUs (AMD EPYC).", "The learned potential PET-OMat, finite-difference Hessian to precondition DFT's relaxation (5 atoms): 10 s on 4 vCPUs (Intel Xeon).", "VASP, LAK relaxation (5 atoms, 5×5×5 k-mesh, 3 steps): 94 s on 4 vCPUs (AMD EPYC).", "VASP, LAK single point with band energies (5 atoms, 128 k-points, bands at 49 k-points): 89 s on 4 vCPUs (AMD EPYC).", "Together these used 19 vCPU-minutes."]}}